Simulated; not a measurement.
{"formula": "K2TbDySe4", "space_group": "P2/m", "property": "Bader charges", "method": {"name": "r²SCAN+rVV10, with Bader's analysis of the density", "program": "our DFT code", "known_error": "In our tests on ten compounds of lanthanides with 4f in the core, our DFT code's charge on the lanthanide was 0.03 to 0.08 e higher than VASP's, and no other element's differed by more."}, "notes": ["A Bader charge is not an oxidation state: in a salt it's usually smaller, and in an alloy it also counts how the atoms share the space.", "Our own script averages the atoms' charges, and gives any maximum of the density on a bond between two like atoms of a non-metal or metalloid to those atoms.", "The remaining notes are on the crystal's structure and ground state.", "Tb and Dy are calculated as trivalent, with their 4f electrons held in the core, so those moments and levels are left out. Their PAW files are pslibrary's, regenerated with an added f projector that was set by agreement with VASP.", "The gap in r²SCAN+rVV10 is usually too narrow, but the 4f levels that are left out, above all Pr's and Tb's, can really lie inside a wide gap, and make the real one narrower still."], "values": {"mean_charges_e": {"K": 0.8, "Tb": 1.89, "Dy": 1.9, "Se": -1.35}, "mean_basin_volumes_Å3": {"K": 21.1, "Tb": 17.0, "Dy": 16.6, "Se": 38.1}}, "structure": {"cell": {"a": 7.233, "b": 4.174, "c": 7.929, "beta": 107.7}, "sites": [["K", "1a", 0, 0, 0], ["K", "1e", 0.5, 0.5, 0], ["Tb", "1f", 0, 0.5, 0.5], ["Dy", "1g", 0.5, 0, 0.5], ["Se", "2m", 0.2372, 0, 0.7083], ["Se", "2n", 0.265, 0.5, 0.2922]], "relaxed_in": "r²SCAN+rVV10", "starting_structure": "a calculated one from the Alexandria database"}, "ground_state": {"method": "r²SCAN+rVV10", "program": "our DFT code", "energy_above_hull_meV_per_atom": 0, "magnetic_order_without_4f_moments": "none"}, "run_times": {"this_property": ["Our DFT code, r²SCAN+rVV10 single point with Bader charges (8 atoms, 168 k-points): 59 s on 4 vCPUs (Intel Xeon)."]}}